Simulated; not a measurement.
{"formula": "ZrFePd6", "space_group": "P4/mmm", "property": "Bader charges", "method": {"name": "r²SCAN, with Bader's analysis of the density", "program": "our DFT code", "known_error": "In our tests on over 100 crystals, our DFT code's and VASP's mean charges of an element differed by 0.01 e in the median, and by about 0.3 e at most, in perchlorates, where our DFT code's match a calculation with all the electrons."}, "notes": ["Sites are numbered by element in the order of the structure's list, and are given only where an element's atoms differ by 0.05 e or more.", "A Bader charge is not an oxidation state: in a salt it's usually smaller, and in an alloy it also counts how the atoms share the space.", "Our own script averages the atoms' charges, and gives any maximum of the density on a bond between two like atoms of a non-metal or metalloid to those atoms.", "Electrons between the atoms, as in an electride, count as an atom's unless the density has a maximum there.", "The remaining notes are on the crystal's structure and ground state.", "r²SCAN can give a metal moments that are too large, or that the real one lacks, and can choose the wrong order."], "structure": {"cell": {"a": 3.943, "c": 7.833}, "sites": [["Zr", "1a", 0, 0, 0], ["Fe", "1b", 0, 0, 0.5], ["Pd", "1c", 0.5, 0.5, 0], ["Pd", "1d", 0.5, 0.5, 0.5], ["Pd", "4i", 0, 0.5, 0.2575]], "relaxed_in": "r²SCAN", "starting_structure": "a calculated one from the Alexandria database"}, "values": {"mean_charges_e": {"Zr": 1.81, "Fe": 0.83, "Pd": -0.44}, "charges_of_unlike_sites_e": {"Pd1": -0.58, "Pd2": -0.29, "Pd3": -0.44}, "mean_basin_volumes_Å3": {"Zr": 12.3, "Fe": 11.2, "Pd": 16.4}}, "ground_state": {"method": "r²SCAN", "program": "our DFT code", "energy_above_hull_meV_per_atom": 0, "magnetic_order": "ferromagnetic"}, "run_times": {"this_property": ["Our DFT code, r²SCAN single point with Bader charges (8 atoms, 800 k-points, spin-polarised): 86 s on 4 vCPUs (AMD EPYC)."]}}